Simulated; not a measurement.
{"series": "Capture at the (+1/0) level of P_Si in SiGe, ordered as zinc blende (the real alloy is random), alone and with a neighbouring defect", "what_changes": "the neighbour", "about": "These values are gathered from the members' own records, and the series may have further members that aren't given here. A pair of members is compared in the methods that have both. The methods disagree on it if two put it in opposite orders, each by more than any stated margin, and it's otherwise too close to tell if one is within that margin. Signs are counted likewise. A percentage is null where the mean size is within the margin. Agreement between methods doesn't show that they're right.", "quantities": [{"quantity": "the level above the valence band, in eV", "methods_and_checks": ["DFT, in supercells of 120 to 224 sites, with the screened hybrid HSE06, r²SCAN with 1/ε∞ of exact exchange (DD-r²SCAN), the middle-range hybrid HISS and plain r²SCAN. Each has its own band edges and its own curves, along the line between the two charges' minima. A small v is a vacancy. HSE06's levels passed their lab check, missing 55 measured ones, mostly in Si, Ge and GaN, by 0.13 eV on average (10% of the gap), while HISS's and r²SCAN's failed it. HSE06's differences within a host missed by 0.14 eV, nearly their own mean size, its only three in oxides were about 0.4 eV too shallow, and no gate oxide or silicon nitride was checked."], "members": [{"member": "P_Si–v_Si", "note": "Its own record has further notes."}, {"member": "P_Ge–P_Si", "HSE06": 0.52, "DD-r²SCAN": 0.51, "HISS": 0.68, "r²SCAN": 0.34}]}, {"quantity": "the mean of the two charges' relaxation energies, in eV", "methods_and_checks": ["DFT, in supercells of 120 to 224 sites, with the screened hybrid HSE06, r²SCAN with 1/ε∞ of exact exchange (DD-r²SCAN), the middle-range hybrid HISS and plain r²SCAN. Each has its own band edges and its own curves, along the line between the two charges' minima. A small v is a vacancy. These missed their lab check: 20 in HSE06, mostly in GaN, were too large by 0.17 eV on average (53% of their mean), as an offset and not a factor, though changes within a host were good to 28%."], "members": [{"member": "P_Si–v_Si", "note": "Its own record has further notes.", "HSE06": 0.11, "r²SCAN": 0.06}, {"member": "P_Ge–P_Si", "HISS": 0.24}]}, {"quantity": "the classical barrier to capturing an electron, in eV, where the level is in the gap and the curves give one under 2.5", "methods_and_checks": ["DFT, in supercells of 120 to 224 sites, with the screened hybrid HSE06, r²SCAN with 1/ε∞ of exact exchange (DD-r²SCAN), the middle-range hybrid HISS and plain r²SCAN. Each has its own band edges and its own curves, along the line between the two charges' minima. A small v is a vacancy. These missed their lab check: half of 16 in HSE06 were 0.12 to 2.3 eV where the measured activation energy is under 0.09, so a high one doesn't show that the real capture is slow."], "members": [{"member": "P_Si–v_Si", "note": "Its own record has further notes. HSE06's rests on an extended curve."}, {"member": "P_Ge–P_Si", "note": "HSE06's, HISS's and r²SCAN's rest on an extended curve."}]}, {"quantity": "the classical barrier to capturing a hole, in eV, where the level is in the gap and the curves give one under 2.5", "methods_and_checks": ["DFT, in supercells of 120 to 224 sites, with the screened hybrid HSE06, r²SCAN with 1/ε∞ of exact exchange (DD-r²SCAN), the middle-range hybrid HISS and plain r²SCAN. Each has its own band edges and its own curves, along the line between the two charges' minima. A small v is a vacancy. These missed their lab check: half of 16 in HSE06 were 0.12 to 2.3 eV where the measured activation energy is under 0.09, so a high one doesn't show that the real capture is slow."], "members": [{"member": "P_Si–v_Si", "note": "Its own record has further notes. HSE06's rests on an extended curve.", "HSE06": 0.01, "r²SCAN": 0.0}, {"member": "P_Ge–P_Si", "note": "HSE06's and DD-r²SCAN's rest on an extended curve.", "r²SCAN": 0.05}]}]}